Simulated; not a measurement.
{"material": "amorphous SiO₂/largely crystalline HfO₂ with an oxide layer of 50% La and 50% W, at 10.9×10¹⁴ cations/cm²", "family": "thinner and thicker dipole layers between amorphous silica and largely crystalline hafnia", "design": {"dopant": "W", "codopant": "La", "share": 50, "cations": 12}, "added_cations_1e14_per_cm2": {"La": 5.44, "W": 5.44}, "method": "Learned potentials made this structure. NEP89 quenched the two films, and PET-MAD relaxed them, and then, with every mass set to 25 u, melted the middle of the stack at 5000 K, held it at 3200 K for 4.5 ps, cooled it to 1400 K in 9 ps and then to 100 K, and relaxed it. r²SCAN at 500 eV (PAW, Γ point, dipole correction) then relaxed it for up to 12 steps, towards 0.12 eV/Å. Atoms tagged 0 stayed where the potentials put them, and those tagged 2 moved as one body. The undoped stacks' and crystalline oxides' values were calculated beforehand in the DFT code, with the same PAW files. A threshold shift is the vacuum step of a blank, which is the same stack with a layer of HfO₂, less this stack's. The blank's layer has as many cations as this one. What HSE06 adds to the blank is taken from a blank with eight. No cell was tested for whether bonds still join the silica to the hafnia.", "check_against_measurements": "At this dose the method failed its check. With La, Al and Y, mean shifts from the blank were 0.37 V off, where predicting no shift gives 0.29, though the three came out in the measured order. From the stack with no layer, which wasn't the check's zero, they were 0.20 V off. The measured values were interpolated or scaled from other doses, and the other elements and quantities are unchecked at this one. Measured with La alone, in other stacks: −55 mV for each 10¹⁴/cm² (Suarez-Segovia et al., IEEE Electron Device Letters), and −0.35 V from a cap of unknown dose (Sato et al., VLSI Symposium 2008). No measured shift was compared for W.", "limits": "There is no silicon channel, gate metal or fixed charge, and the layer was put at the interface by hand. The potentials have no explicit long-range electrostatics. PET-MAD's energies favour large dipoles more than r²SCAN's do, so it probably exaggerates differences between layers. The slab's free faces can set its gap. The melt's height is fixed by an assumed volume for each oxide, which the added thickness mostly repeats.", "note": "This is one small glass. Its step scatters from glass to glass by 0.6 to 1.2 V, depending on the layer, so only the mean of many is a prediction. A state's shares are as the DFT code divides it among the atoms, and another division would give other shares.", "zero_of_the_shifts": "The blank only adds HfO₂ to HfO₂, which should shift nothing, yet its vacuum step lies 0.41 ± 0.05 V from that of the stack with no layer, for an unknown cause. So the zero of these shifts is unsure by about that much, and those from the blank were mostly more negative than the measured ones.", "threshold_shift_of_all_cells_V": {"mean": -0.725, "standard_error": 0.071, "cells": 125, "mean_from_the_stack_with_no_layer": -0.318}, "r2SCAN": {"vacuum_step_hafnia_less_silica_eV": -1.262, "slab_gap_eV": 2.991, "highest_filled_state_shares": {"O": 0.95, "Si": 0.0, "Hf": 0.05, "W": 0.0, "La": 0.0}, "lowest_empty_state_shares": {"O": 0.38, "Si": 0.0, "Hf": 0.1, "W": 0.51, "La": 0.01}, "threshold_shift_V": -0.493, "largest_force_left_eV_per_angstrom": 0.115, "dopants": {"La": {"effective_coordination_number": 5.62, "oxygen_bond_angstrom": 2.433, "share_of_its_oxygens_on_Si": 0.39, "share_of_its_oxygens_on_Hf": 0.23}, "W": {"effective_coordination_number": 4.5, "oxygen_bond_angstrom": 1.833, "share_of_its_oxygens_on_Si": 0.07, "share_of_its_oxygens_on_Hf": 0.52}}, "Si_O_Si_bridges": 43, "oxygens_on_one_Si": 10, "O_O_bonds": 0}, "structure_from_the_learned_potentials": {"cell_angstrom": [10.5, 10.5, 32.0], "elements": "O Si O Si O O O O O O Si O Si O O O O Si O Si O O O Si O O Si O O O O Si Si Si O O Si O Si O O O O O O O Si Si Si O Si O Si Si O Si O O O O Si O Si Si O O O O O O Si O O Hf O O Hf Hf Hf Hf O Hf O O Hf O Hf Hf Hf Hf O Hf O O O Hf O O Hf Hf O O O O O O O O O O O Hf Hf O O O O O Hf O Hf Hf O Hf Hf O O O Hf O O O O O O O Hf O O O O O O O O O O O W O W O O O La O O La O O O O O O O W O O La La W O O La O O O O O W W O La", "tags": "011100111010010010100100011001100000111000110001110100000111101111111011211212222112122221111221122112222122121211212221211211122221121111121211111111111111111111111111111111111111111", "positions_angstrom": [[3.092, 1.121, 7.716], [0.363, 9.572, 10.447], [5.356, 5.848, 9.871], [6.891, 8.404, 11.226], [2.183, 6.984, 5.924], [3.866, 6.94, 7.965], [1.721, 2.236, 9.748], [10.079, 8.469, 9.558], [4.882, 0.994, 12.676], [9.058, 6.115, 8.634], [5.145, 9.886, 13.185], [5.565, 9.463, 7.557], [1.804, 0.98, 8.681], [8.368, 5.936, 20.803], [3.583, 2.873, 5.902], [0.832, 9.074, 6.563], [10.066, 3.667, 9.851], [8.568, 6.41, 7.123], [1.676, 10.168, 9.656], [7.041, 9.083, 8.119], [3.903, 4.361, 8.199], [2.294, 1.41, 13.237], [1.005, 6.893, 8.236], [4.42, 4.039, 6.684], [9.868, 6.897, 6.234], [7.077, 6.829, 11.436], [8.174, 9.83, 13.481], [9.535, 0.22, 5.555], [8.294, 2.97, 8.184], [1.328, 4.139, 11.725], [5.514, 9.002, 11.851], [8.001, 0.454, 6.088], [0.483, 0.132, 6.29], [3.167, 1.306, 6.11], [6.786, 10.088, 5.35], [8.024, 4.979, 6.501], [2.785, 4.824, 11.807], [7.559, 4.638, 10.078], [9.147, 1.284, 11.488], [7.524, 7.674, 7.365], [7.779, 2.079, 5.909], [0.487, 0.898, 7.736], [7.015, 8.907, 9.709], [0.314, 6.708, 20.898], [7.997, 10.326, 7.617], [5.934, 3.531, 6.891], [3.774, 6.914, 6.321], [8.488, 3.426, 9.698], [3.669, 2.117, 13.024], [0.018, 6.337, 10.87], [7.532, 3.424, 6.833], [2.758, 5.915, 12.996], [3.947, 5.738, 9.072], [5.308, 9.598, 5.96], [4.627, 8.132, 5.609], [0.841, 7.464, 6.712], [4.285, 0.281, 5.543], [8.395, 0.889, 12.889], [6.612, 9.918, 13.991], [0.768, 9.11, 11.955], [0.723, 3.019, 10.767], [4.343, 5.45, 5.856], [10.317, 6.864, 9.38], [6.466, 5.399, 10.968], [8.051, 2.254, 10.786], [4.361, 2.657, 14.448], [3.711, 3.445, 12.07], [2.946, 5.539, 10.337], [10.469, 2.095, 11.885], [1.712, 0.873, 5.478], [3.834, 3.17, 15.923], [0.219, 1.321, 15.711], [3.673, 3.174, 24.644], [3.957, 6.615, 22.619], [1.26, 7.878, 15.283], [8.874, 8.42, 26.598], [1.29, 8.378, 21.269], [10.17, 3.169, 26.226], [2.259, 8.421, 25.125], [4.922, 3.169, 26.228], [6.394, 10.169, 24.836], [3.013, 9.944, 18.66], [4.993, 8.486, 22.752], [8.923, 6.668, 24.64], [9.225, 10.258, 22.467], [8.873, 1.422, 26.598], [10.17, 6.668, 26.226], [10.172, 10.168, 26.227], [7.508, 1.419, 25.123], [9.351, 3.116, 22.491], [6.17, 1.833, 19.087], [6.713, 4.914, 21.417], [2.73, 10.16, 20.838], [8.922, 10.168, 24.641], [3.625, 8.422, 26.602], [3.895, 3.314, 22.566], [2.462, 8.446, 22.967], [3.624, 4.926, 26.602], [2.258, 4.922, 25.127], [8.991, 9.927, 19.083], [10.425, 1.333, 22.683], [0.815, 4.919, 26.648], [3.624, 1.422, 26.601], [8.874, 4.921, 26.599], [1.145, 6.671, 24.837], [10.378, 4.775, 22.77], [8.924, 3.17, 24.64], [6.067, 8.418, 26.646], [7.79, 1.39, 22.974], [6.396, 3.169, 24.837], [0.062, 10.019, 20.682], [4.922, 10.168, 26.227], [1.354, 1.49, 21.113], [7.618, 8.584, 22.671], [6.066, 1.419, 26.649], [4.582, 0.096, 17.419], [1.145, 3.17, 24.839], [1.145, 10.171, 24.838], [7.509, 4.919, 25.123], [5.592, 10.14, 21.008], [2.257, 1.421, 25.127], [9.445, 6.435, 22.471], [8.168, 0.337, 20.745], [7.508, 8.42, 25.123], [3.928, 10.255, 22.537], [3.036, 7.034, 20.862], [5.053, 1.494, 22.589], [3.673, 10.17, 24.643], [4.921, 6.668, 26.226], [6.394, 6.669, 24.836], [3.674, 6.672, 24.642], [5.316, 3.42, 20.905], [2.742, 2.947, 20.972], [0.816, 8.42, 26.65], [7.401, 10.35, 17.895], [2.512, 1.348, 22.941], [6.579, 1.629, 21.199], [10.048, 0.92, 18.31], [7.821, 4.939, 23.058], [0.816, 1.419, 26.65], [2.562, 2.32, 16.48], [6.066, 4.918, 26.648], [2.691, 4.98, 23.012], [1.708, 8.327, 19.042], [10.212, 8.434, 22.674], [8.155, 8.908, 12.128], [6.185, 6.635, 15.539], [4.984, 2.796, 17.027], [6.109, 1.047, 17.412], [2.991, 7.316, 17.207], [0.99, 7.955, 17.122], [2.267, 5.365, 19.055], [4.858, 5.695, 18.888], [0.03, 2.945, 20.723], [10.189, 5.027, 19.353], [9.636, 0.158, 10.492], [5.75, 6.801, 21.146], [10.478, 7.127, 12.936], [9.46, 9.377, 14.278], [9.927, 8.711, 17.68], [4.362, 8.465, 19.184], [5.174, 4.99, 22.804], [6.192, 4.527, 12.285], [2.114, 1.344, 18.93], [3.936, 9.263, 14.02], [7.734, 5.758, 15.77], [0.352, 3.373, 17.642], [6.78, 1.461, 15.825], [3.802, 6.799, 14.934], [3.802, 3.473, 19.004], [3.471, 6.783, 18.988], [8.273, 5.673, 17.444], [7.501, 4.087, 15.195], [6.738, 2.726, 13.572], [1.818, 9.928, 17.001], [3.58, 4.737, 15.912], [7.866, 3.23, 21.065], [8.994, 6.419, 14.693], [7.598, 8.463, 19.93], [6.418, 8.503, 21.278], [0.859, 1.74, 17.306], [0.472, 6.322, 17.425], [1.327, 10.235, 14.348]]}, "structure_after_r2SCAN": {"cell_angstrom": [10.5, 10.5, 32.0], "elements": "O Si O Si O O O O O O Si O Si O O O O Si O Si O O O Si O O Si O O O O Si Si Si O O Si O Si O O O O O O O Si Si Si O Si O Si Si O Si O O O O Si O Si Si O O O O O O Si O O Hf O O Hf Hf Hf Hf O Hf O O Hf O Hf Hf Hf Hf O Hf O O O Hf O O Hf Hf O O O O O O O O O O O Hf Hf O O O O O Hf O Hf Hf O Hf Hf O O O Hf O O O O O O O Hf O O O O O O O O O O O W O W O O O La O O La O O O O O O O W O O La La W O O La O O O O O W W O La", "tags": "011100111010010010100100011001100000111000110001110100000111101111111011211212222112122221111221122112222122121211212221211211122221121111121211111111111111111111111111111111111111111", "positions_angstrom": [[3.092, 1.121, 7.716], [0.338, 9.618, 10.36], [5.295, 5.873, 9.943], [6.956, 8.45, 11.205], [2.183, 6.984, 5.924], [3.866, 6.94, 7.965], [1.712, 2.24, 9.73], [10.056, 8.477, 9.531], [5.118, 1.142, 12.487], [9.058, 6.115, 8.634], [5.234, 10.046, 13.065], [5.565, 9.463, 7.557], [1.804, 0.98, 8.681], [8.449, 6.409, 20.378], [3.583, 2.873, 5.902], [0.832, 9.074, 6.563], [10.075, 3.704, 9.89], [8.568, 6.41, 7.123], [1.694, 10.148, 9.612], [7.041, 9.083, 8.119], [3.903, 4.361, 8.199], [2.512, 1.532, 12.773], [1.005, 6.893, 8.236], [4.42, 4.039, 6.684], [9.868, 6.897, 6.234], [7.145, 6.877, 11.357], [8.206, 9.888, 13.46], [9.535, 0.22, 5.555], [8.294, 2.97, 8.184], [1.394, 4.121, 11.735], [5.578, 9.057, 11.804], [8.001, 0.454, 6.088], [0.483, 0.132, 6.29], [3.167, 1.306, 6.11], [6.786, 10.088, 5.35], [8.024, 4.979, 6.501], [2.816, 4.886, 11.659], [7.513, 4.662, 10.008], [9.155, 1.305, 11.409], [7.524, 7.674, 7.365], [7.779, 2.079, 5.909], [0.487, 0.898, 7.736], [7.067, 8.964, 9.7], [0.384, 7.175, 20.475], [7.997, 10.326, 7.617], [5.934, 3.531, 6.891], [3.774, 6.914, 6.321], [8.499, 3.477, 9.68], [3.877, 2.278, 12.662], [0.031, 6.36, 10.866], [7.532, 3.424, 6.833], [2.886, 5.965, 12.844], [3.947, 5.738, 9.072], [5.308, 9.598, 5.96], [4.627, 8.132, 5.609], [0.841, 7.464, 6.712], [4.285, 0.281, 5.543], [8.41, 0.9, 12.793], [6.644, 9.973, 13.95], [0.725, 9.248, 11.891], [0.751, 3.025, 10.776], [4.343, 5.45, 5.856], [10.32, 6.87, 9.376], [6.488, 5.458, 10.947], [8.061, 2.328, 10.79], [4.455, 2.94, 14.076], [3.861, 3.576, 11.671], [2.815, 5.628, 10.205], [10.482, 2.081, 11.879], [1.712, 0.873, 5.478], [3.878, 3.406, 15.532], [0.178, 1.744, 15.247], [3.757, 3.661, 24.196], [4.062, 7.07, 22.191], [1.335, 8.186, 14.918], [8.958, 8.908, 26.15], [1.366, 8.828, 20.847], [10.254, 3.657, 25.779], [2.343, 8.909, 24.678], [5.006, 3.657, 25.78], [6.478, 10.657, 24.388], [3.032, 10.381, 18.219], [5.081, 8.958, 22.352], [9.007, 7.156, 24.193], [9.324, 10.727, 22.04], [8.957, 1.91, 26.15], [10.254, 7.156, 25.778], [10.256, 10.656, 25.779], [7.592, 1.907, 24.675], [9.434, 3.571, 22.055], [6.274, 2.216, 18.683], [6.797, 5.383, 20.959], [2.811, 10.616, 20.388], [9.006, 10.656, 24.193], [3.709, 8.91, 26.154], [3.972, 3.772, 22.103], [2.548, 8.948, 22.532], [3.708, 5.414, 26.155], [2.342, 5.41, 24.679], [9.089, 10.335, 18.687], [10.52, 1.797, 22.243], [0.899, 5.407, 26.201], [3.708, 1.91, 26.153], [8.958, 5.409, 26.151], [1.229, 7.159, 24.39], [10.453, 5.235, 22.302], [9.008, 3.657, 24.192], [6.151, 8.906, 26.199], [7.885, 1.881, 22.537], [6.48, 3.657, 24.39], [0.147, 10.467, 20.246], [5.006, 10.656, 25.78], [1.44, 1.945, 20.658], [7.705, 9.063, 22.289], [6.15, 1.907, 26.201], [4.641, 0.384, 17.009], [1.229, 3.657, 24.391], [1.229, 10.659, 24.39], [7.593, 5.407, 24.675], [5.67, 10.588, 20.578], [2.341, 1.908, 24.679], [9.522, 6.903, 22.036], [8.247, 0.775, 20.336], [7.592, 8.908, 24.676], [4.003, 10.715, 22.094], [3.107, 7.495, 20.463], [5.138, 1.957, 22.153], [3.757, 10.658, 24.195], [5.005, 7.156, 25.779], [6.478, 7.157, 24.388], [3.758, 7.16, 24.195], [5.399, 3.874, 20.453], [2.823, 3.398, 20.503], [0.9, 8.908, 26.203], [7.423, 10.629, 17.582], [2.601, 1.825, 22.488], [6.672, 2.086, 20.782], [10.062, 1.339, 17.865], [7.893, 5.429, 22.612], [0.9, 1.906, 26.203], [2.596, 2.506, 15.95], [6.15, 5.406, 26.201], [2.783, 5.454, 22.56], [1.772, 8.737, 18.628], [10.298, 8.908, 22.251], [8.217, 8.928, 12.125], [6.186, 6.888, 15.467], [5.02, 3.014, 16.633], [6.164, 1.336, 17.079], [3.038, 7.702, 16.826], [1.036, 8.32, 16.752], [2.369, 5.798, 18.663], [4.958, 6.142, 18.504], [0.097, 3.376, 20.278], [10.254, 5.416, 18.98], [9.635, 0.236, 10.349], [5.824, 7.28, 20.739], [10.435, 7.291, 12.903], [9.498, 9.497, 14.263], [9.98, 9.069, 17.322], [4.399, 8.909, 18.761], [5.264, 5.443, 22.355], [6.261, 4.666, 12.309], [2.146, 1.765, 18.477], [3.95, 9.513, 13.843], [7.718, 5.995, 15.717], [0.468, 3.78, 17.177], [6.932, 1.701, 15.524], [3.89, 7.04, 14.652], [3.893, 3.942, 18.541], [3.563, 7.225, 18.61], [8.285, 5.915, 17.391], [7.483, 4.33, 15.163], [6.955, 2.874, 13.462], [1.808, 10.321, 16.575], [3.627, 4.965, 15.703], [7.95, 3.695, 20.628], [8.978, 6.635, 14.637], [7.701, 8.874, 19.574], [6.51, 8.972, 20.892], [0.877, 2.126, 16.83], [0.531, 6.685, 17.041], [1.383, 10.554, 14.01]]}, "run_times": ["melt and quench of 2 cells with the learned potential PET-MAD, 64 runs (183 atoms): 2,870 to 6,989 s each on 4 vCPUs (AMD EPYC, Intel Xeon).", "r²SCAN relaxation, 127 runs (183 atoms): 169 to 1,057 s each on 16 vCPUs (AMD EPYC, Intel Xeon).", "HSE06 single point, 3 runs (183 atoms): 567 to 1,254 s each on 16 vCPUs (AMD EPYC, Intel Xeon)."]}